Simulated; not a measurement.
{"formula": "Zn5Ga2Al4", "space_group": "C2/m", "property": "Bader charges", "method": {"name": "r²SCAN, with Bader's analysis of the density", "program": "our DFT code", "known_error": "In our tests on over 100 crystals, our DFT code's and VASP's mean charges of an element differed by 0.01 e in the median, and by about 0.3 e at most, in perchlorates, where our DFT code's match a calculation with all the electrons."}, "notes": ["Sites are numbered by element in the order of the structure's list, and are given only where an element's atoms differ by 0.05 e or more.", "A Bader charge is not an oxidation state: in a salt it's usually smaller, and in an alloy it also counts how the atoms share the space.", "Our own script averages the atoms' charges, and gives any maximum of the density on a bond between two like atoms of a non-metal or metalloid to those atoms.", "Electrons between the atoms, as in an electride, count as an atom's unless the density has a maximum there."], "caution": "The crystal's structure or ground state is in some doubt; see the notes after the results.", "structure": {"cell": {"a": 22.138, "b": 2.729, "c": 6.238, "beta": 100.33}, "sites": [["Zn", "2a", 0, 0, 0], ["Zn", "4i", 0.2769, 0, 0.1766], ["Zn", "4i", 0.3244, 0, 0.8146], ["Ga", "4i", 0.4067, 0, 0.1733], ["Al", "4i", 0.1503, 0, 0.5152], ["Al", "4i", 0.4595, 0, 0.633]], "relaxed_in": "r²SCAN", "starting_structure": "a calculated one from the Alexandria database"}, "values": {"mean_charges_e": {"Zn": -0.28, "Ga": -0.19, "Al": 0.45}, "charges_of_unlike_sites_e": {"Zn1": -0.39, "Zn2": -0.22, "Zn3": -0.28, "Al1": 0.63, "Al2": 0.27}, "mean_basin_volumes_Å3": {"Zn": 17.4, "Ga": 18.8, "Al": 15.2}}, "ground_state": {"method": "r²SCAN", "program": "our DFT code", "energy_above_hull_meV_per_atom": 88, "magnetic_order": "none"}, "notes_on_the_results": {"notes": ["The remaining notes are on the crystal's structure and ground state.", "The crystal's relaxation moved far from the starting structure.", "Started from a learned potential's guess instead, DFT relaxes the crystal into another form, with space group C2/m and 16.33 Å³ per atom, which is 13 meV per atom lower, and which the energy above the hull doesn't count."]}, "run_times": {"this_property": ["Our DFT code, r²SCAN single point with Bader charges (11 atoms, 560 k-points): 14 s on 16 vCPUs (AMD EPYC)."]}}